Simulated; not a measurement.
{"step": "Ru(cyclo[C(CH2CH2)CHCHCHCHCH])* → Ru* + cyclo[C(CH2CH2)CHCHCHCHCH]*", "face": "Ru(10-15)", "about": "Part of a network of reactions for the thermal atomic layer deposition of Ru on itself. The slab was cut from the crystal at rev-vdW-DF2's lattice (a = 2.711, c = 4.276 Å), and is 7.2 Å thick, with its lowest 50% of atoms held. It has narrow (0001) terraces, between steps of both close-packed sorts. In rev-vdW-DF2's tests of this slab with Cl, CO and an adatom, a finer k-mesh than the energies' moved an energy of adsorption by up to 0.01 eV (0.6%), a wider cell (where the site was the same) by 0.01 eV (0.6%), and more held layers by 0.13 eV (7.0%), where the percentages are of those energies' mean size.", "method": "Plane-wave PAW DFT in our DFT code. rev-vdW-DF2 made the structures and vibrations, from starts that learned potentials proposed, and r²SCAN+rVV10, optB88-vdW and RPBE are single points on those structures. optB88-vdW is close kin to rev-vdW-DF2, so their agreement shows little, and RPBE has no dispersion, so it binds large fragments too weakly. A star marks what is adsorbed. Each fragment is alone in its cell on a clean face, where a film that grows is crowded and rough. Energies are electronic, with no zero-point energy unless they say so. The slab is Ru80, with its lowest 40 atoms held, in a cell of 1.35 nm² by 25 Å, with a dipole correction. Its k-mesh is 2×2 shifted for structures and 3×3 for energies, which are extrapolated from a Gaussian smearing of 0.2 eV. Each energy had a search for lower electronic states. rev-vdW-DF2's also tested for a magnet, and the other methods have spin only where it found one. Wavenumbers are with the slab held still, so by the reduced mass the stretch of a bond to one of its atoms is too low, by up to about half where that atom is much the lighter. Reactants and products are each at their lowest found, and apart, from runs that aren't among those timed here. Atoms count as bonded within 1.22 times the sum of their covalent radii plus 0.1 Å, and hollows of different stacking aren't told apart.", "search": "The learned potential PET-MAD began 32 scans, and refined the lowest, which it also tried at 24 other places. Another learned potential climbed from 32 copies of the lowest tops. DFT tried 3 of the lowest paths, and a lower one may exist. Moves between sites and conformers are taken to be faster than the step. One calculator jumped between all these structures, which is the likely cause of any warning on its trajectory's energy.", "known_errors": ["Against 15 barriers of small molecules on Ru, Rh, Ir and NiAl, derived from measurements (three are those of functionals that match molecular beams, one of them RPBE), the mean absolute error was 0.41 eV (46% of the mean size) in rev-vdW-DF2, 0.50 (55%) in r²SCAN+rVV10, 0.35 (39%) in optB88-vdW and 0.16 (18%) in RPBE. On average rev-vdW-DF2 put the 7 from the gas 0.56 eV (77%) too low, the 5 splittings on the surface 0.29 eV (31%) too low and the 3 recombinations 0.28 eV (22%) too high. In rev-vdW-DF2, 29 differences between them of over 0.2 eV (0.87 on average) were 58% off, and 86% had the right sign. So rev-vdW-DF2 missed our pass mark (0.2 eV and 25%, with differences under 50% off and 85% right in sign). RPBE met it. Trends between faces are barely tested. No measured case had a halogen, a precursor or a large ligand, or was on Mo or a silicide.", "In all 26 whole reactions that were checked against tabulated enthalpies (of metal halides, carbonyls and RuO₄), all four methods put the way from the gaseous precursor to the film too far uphill, by a mean 1.6 to 1.9 eV a molecule (47% to 57% of the mean size). Their spread doesn't show this error, and how it's shared among the steps is unknown.", "A random 162 steps were searched again on PET-MAD alone, about three times as hard and from another seed. In rev-vdW-DF2 its top was over 0.1 eV lower (about 14% of a typical barrier) in 24, and that much higher in 11. Only 10 of the lower ones were converged saddles that lead to the products, and those were at most 0.5 eV lower.", "As a test of the program alone, VASP made r²SCAN+rVV10 single points on the same structures for 1099 steps of smaller fragments without spin. Its barriers differed from our DFT code's by a mean 0.004 eV (0.6% of their mean size), and by at most 0.03."], "outcome": "The top is a saddle that was converged on DFT's forces, with a negative curvature along its mode. DFT relaxations from its two sides gave the structures before and after it. Those could stop at 0.05 eV/Å, so either may be a shelf and no true minimum.", "top_above_the_reactants_eV": {"rev-vdW-DF2": 0.99, "r²SCAN+rVV10": 1.03, "optB88-vdW": 1.04, "RPBE": 1.35, "range": "0.36 eV, 33% of their mean size (0.05 eV without RPBE)"}, "reaction_energy_eV": {"rev-vdW-DF2": 0.23, "r²SCAN+rVV10": 0.24, "optB88-vdW": 0.24, "RPBE": 0.22, "range": "0.02 eV, 9% of their mean size (0.01 eV without RPBE)", "signs": "agree"}, "rates": {"about": "By transition-state theory, at kT/h over the highest in free energy of the top and the two sides, with no tunnelling, diffusion or count of equivalent paths. Where two fragments meet, a constant is per site, and is to be multiplied by both coverages. The adsorbate's atoms vibrate harmonically on a rigid slab, with imaginary modes and those under 50 cm⁻¹ raised to that, which understates the entropy of what is loosely bound.", "°C": [200, 300, 400], "forward": {"rev-vdW-DF2_zero_point_change_to_the_top_eV": -0.06, "rev-vdW-DF2_prefactor_over_the_top_at_300_°C_per_s": "2.2e+12", "log10_rate_constant_per_s": {"rev-vdW-DF2": [2.5, 4.2, 5.4], "r²SCAN+rVV10": [2.0, 3.8, 5.1], "optB88-vdW": [1.9, 3.8, 5.1], "RPBE": [-1.4, 1.0, 2.7], "range": [3.9, 3.2, 2.7], "range_without_RPBE": [0.6, 0.4, 0.3]}}, "backward": {"rev-vdW-DF2_zero_point_change_to_the_top_eV": -0.06, "rev-vdW-DF2_prefactor_over_the_top_at_300_°C_per_s": "1.4e+12", "log10_rate_constant_per_s": {"rev-vdW-DF2": [4.8, 6.1, 7.0], "r²SCAN+rVV10": [4.3, 5.7, 6.7], "optB88-vdW": [4.3, 5.7, 6.7], "RPBE": [0.8, 2.8, 4.2], "range": [4.0, 3.3, 2.8], "range_without_RPBE": [0.5, 0.4, 0.3]}}}, "in_rev-vdW-DF2": {"apart": {"Ru(cyclo[C(CH2CH2)CHCHCHCHCH])*": "Ru to 5 Ru; C to 1 Ru (×5)", "Ru*": "Ru to 5 Ru", "cyclo[C(CH2CH2)CHCHCHCHCH]*": "C to 1 Ru (×7)"}, "along_the_path": {"before": {"eV_against_the_top_on_the_structures_mesh": -0.68, "parting_Ru1–C2_Å": 2.38, "bonded": "Ru to 5 Ru; C to 1 Ru (×7)"}, "top": {"eV_against_the_top_on_the_structures_mesh": 0.0, "parting_Ru1–C2_Å": 3.15, "bonded": "Ru to 5 Ru; C to 1 Ru (×5); C to 2 Ru"}, "after": {"eV_against_the_top_on_the_structures_mesh": -0.05, "parting_Ru1–C2_Å": 3.67, "bonded": "Ru to 5 Ru; C to 1 Ru (×7)"}}, "at_the_top": {"bonds_to_the_slab_Å": {"Ru1–Ru(s)": [2.47, 2.52, 2.52, 2.61, 2.63], "C2–Ru(s)": [2.12], "C9–Ru(s)": [2.31], "C11–Ru(s)": [2.25], "C13–Ru(s)": [2.28], "C15–Ru(s)": [2.33, 2.44], "C17–Ru(s)": [2.16]}, "own_bonds_Å": {"C2–C5": 1.53, "C5–C8": 1.51, "C8–C9": 1.42, "C9–C11": 1.46, "C11–C13": 1.42, "C13–C15": 1.46, "C8–C17": 1.44, "C15–C17": 1.45}, "bader_charge_e": -0.64, "bader_charges_e": {"Ru1": -0.01, "C2": -0.2, "C5": 0.06, "C8": -0.04, "C9": -0.11, "C11": -0.09, "C13": -0.11, "C15": -0.17, "C17": -0.12}, "work_function_eV": {"clean": 4.87, "with_it": 4.15}, "d_band_centre_of_the_bonded_atoms_when_clean_eV": -1.46, "largest_move_of_a_slab_atom_Å": 0.21, "wavenumbers_cm-1": "39i 87 97 124 137 176 188 215 269 297 323 351 420 444 469 513 548 582 621 716 744 761 788 833 838 854 893 943 963 968 1033 1052 1079 1096 1134 1194 1241 1289 1307 1337 1361 1363 1402 1415 1427 2818 2844 2861 2891 2948 2961 3002 3036 3062", "structure_Å": "Ru1 0.00 0.00 0.54; C2 2.38 -1.50 1.96; H3 1.44 -1.18 2.47; H4 2.49 -2.57 2.22; C5 3.58 -0.69 2.43; H6 4.51 -1.21 2.15; H7 3.60 -0.57 3.53; C8 3.62 0.71 1.84; C9 4.84 1.24 1.33; H10 5.75 0.66 1.50; C11 4.97 2.69 1.19; H12 5.98 3.10 1.33; C13 3.87 3.56 1.43; H14 4.07 4.59 1.73; C15 2.56 2.98 1.74; H16 1.82 3.63 2.23; C17 2.48 1.56 2.04; H18 1.68 1.21 2.70; Ru(s) -0.13 1.48 -1.49; Ru(s) 0.19 -1.36 -1.52; Ru(s) -2.20 -0.18 -0.67; Ru(s) 1.96 1.62 -0.06; Ru(s) 2.28 -1.13 -0.12; Ru(s) 4.36 0.54 -0.82; Ru(s) 4.13 3.27 -0.81; Ru(s) 1.79 4.37 -0.11"}}, "run_times": ["a search for a fragment's poses with the learned potential PET-MAD (98 atoms): 1,440 s on 16 vCPUs (Intel Xeon).", "a search for a step's saddles with the learned potential PET-MAD (98 atoms): 1,741 s on 16 vCPUs (AMD EPYC).", "rev-vdW-DF2 search for a saddle and its ends in our DFT code, with the learned potential PET-MAD choosing the steps, 2 runs (98 atoms): 945 to 1,455 s each on 16 vCPUs (AMD EPYC, Intel Xeon).", "rev-vdW-DF2 relaxation of a slab in our DFT code (80 atoms): 45 s on 16 vCPUs (AMD EPYC).", "rev-vdW-DF2 single point on a slab in our DFT code, with a search for lower electronic states, 3 runs (80 to 98 atoms): 31 to 549 s each on 16 vCPUs (AMD EPYC).", "r²SCAN+rVV10 single point on a slab in our DFT code, with a search for lower electronic states, 2 runs (80 to 98 atoms): 170 to 233 s each on 16 vCPUs (AMD EPYC).", "optB88-vdW single point on a slab in our DFT code, with a search for lower electronic states, 2 runs (80 to 98 atoms): 45 to 79 s each on 16 vCPUs (AMD EPYC).", "RPBE single point on a slab in our DFT code, with a search for lower electronic states, 2 runs (80 to 98 atoms): 39 to 87 s each on 16 vCPUs (AMD EPYC).", "searches for saddles and their ends with a learned potential, and not DFT (98 atoms): 27 s on one shared H100.", "rev-vdW-DF2 force constants of an adsorbate by finite differences in our DFT code, 3 runs (98 atoms): 1,254 to 2,892 s each on 16 vCPUs (AMD EPYC, Intel Xeon)."]}